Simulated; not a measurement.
{"formula": "CaIn2Si2O8", "space_group": "P2_1/c", "property": "band gap", "method": {"name": "HSE06, without phonons or spin–orbit coupling, but for the values that name the coupling", "program": "dft", "known_error": "In our tests on crystals other than halides to which it gave 4 to 6 eV, HSE06 missed 14 measured band gaps by 0.4 eV on average, nearly always too narrow, and 28 edges of absorption by as much, either way."}, "notes": ["Coordinates of k are in the reciprocal axes of the conventional cell."], "structure": {"cell": {"a": 5.008, "b": 8.977, "c": 9.21, "beta": 114.87}, "sites": [["Ca", "2a", 0, 0, 0], ["In", "4e", 0.0616, 0.1099, 0.66], ["Si", "4e", 0.3578, 0.6722, 0.2427], ["O", "4e", 0.1861, 0.6698, 0.7136], ["O", "4e", 0.2564, 0.5516, 0.3426], ["O", "4e", 0.2606, 0.5823, 0.0714], ["O", "4e", 0.289, 0.1983, 0.1651]], "relaxed_in": "r²SCAN", "starting_structure": "a calculated one from the Open Quantum Materials Database"}, "values": {"band_gap_eV": 4.64, "gap_type": "indirect, but nearly direct", "valence_top_at": "zone-boundary point k = (0, 0.5, 0)", "conduction_bottom_at": "Γ", "least_direct_gap_eV": 4.65, "least_direct_gap_at": "Γ", "band_gap_with_spin_orbit_eV": 4.64}, "ground_state": {"method": "r²SCAN", "program": "dft", "energy_above_hull_meV_per_atom": 83, "band_gap_eV": 3.49, "magnetic_order": "none"}, "notes_on_the_results": {"notes": ["Spin–orbit coupling doesn't change the gap in r²SCAN on this structure, and so is taken not to change HSE06's.", "The remaining notes are on the crystal's structure and ground state.", "The crystal's relaxation began in space group P2_1 with 26 atoms in the primitive cell, and ended within 0.03 Å of the higher symmetry of space group P2_1/c."]}, "run_times": {"this_property": ["HSE06 single point with band energies (26 atoms, 16 k-points, bands at 4 k-points): 28 s on 16 vCPUs (AMD EPYC).", "r²SCAN+SOC single point with band energies (26 atoms, 36 k-points, with a search for the band edges over many further k-points): 35 s on 16 vCPUs (AMD EPYC).", "Together these used 17 vCPU-minutes.", "Of these, the runs added for a study of the band edges with spin–orbit coupling (methods run: r²SCAN+SOC) used 9.3 vCPU-minutes.", "A calculation may also rest on runs that weren't added for it."]}}